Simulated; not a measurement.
{"formula": "KNbO3", "space_group": "R3m", "property": "Pockels effect", "method": {"name": "r²SCAN perturbation theory for χ⁽²⁾, the Raman tensors, the Born charges and the vibrations at Γ, in a clamped cell at 0 K and at low optical frequency", "program": "The DFT code, with our own scripts for combining those by Veithen, Gonze and Ghosez's formula", "known_error": "In our tests on ten bulk crystals with gaps over 1.5 eV in r²SCAN, a main entry was typically 16% from the measured one and 0.6 to 1.3 times it, but three or four times off against films of AlN and GaN, and other entries were rougher."}, "notes": ["r is in Voigt's notation, with x along a and z along c. Symmetry gives the entries that aren't listed, and all change sign in the inverted crystal.", "Each largest value is over all polarisations of the light and directions of the field. The field's sense, which isn't given, is the one that makes r positive, and its parts' signs follow that.", "A field E changes the refractive index n by −n³rE/2.", "The remaining notes are on the crystal's structure and ground state.", "The gap in r²SCAN is typically 20 to 30% too narrow, by our tests."], "values": {"largest_r_pm_per_V": 40.4, "largest_n3r_pm_per_V": 426, "largest_n3r_over_the_permittivity_along_the_field_pm_per_V": 14.6, "of_the_largest_r": {"light_polarised": "at θ = 46° from z and φ = 30° from x", "field": "at θ = 54° from z and φ = 30° from x", "electrons_part_pm_per_V": 3.69, "ions_part_pm_per_V": 36.7, "clamped_permittivity_along_the_field": 33.6, "vibrations_that_give_most": [{"frequency_cm-1": 230, "part_pm_per_V": 21.6, "kinetic_energy": "70% on O and 30% on Nb"}, {"frequency_cm-1": 267, "part_pm_per_V": 9.8, "kinetic_energy": "70% on O and 30% on Nb"}]}, "of_the_largest_n3r_over_the_permittivity": {"light_polarised": "at θ = 41° from z and φ = 30° from x", "field": "at θ = 25° from z and φ = 30° from x", "refractive_index": 2.182, "r_pm_per_V": 35.8, "electrons_part_pm_per_V": 3.64, "ions_part_pm_per_V": 32.2, "clamped_permittivity_along_the_field": 25.5, "vibrations_that_give_most": [{"frequency_cm-1": 267, "part_pm_per_V": 16.1, "kinetic_energy": "70% on O and 30% on Nb"}, {"frequency_cm-1": 230, "part_pm_per_V": 10.8, "kinetic_energy": "70% on O and 30% on Nb"}]}, "r_pm_per_V": {"r33": -30.6, "r51": -27.2, "r13": -16.8, "r22": 11.2}, "electrons_parts_pm_per_V": {"r33": -3.52, "r51": -2.15, "r13": -1.97, "r22": 0.85}, "ions_parts_pm_per_V": {"r33": -27.1, "r51": -25.0, "r13": -14.8, "r22": 10.3}, "refractive_indices_for_light_polarised": {"across c": 2.239, "along c": 2.142}}, "measured": ["Measured on KNbO3 (perovskite, Amm2): refractive index 2.33 (single crystal, at 514 nm, in the basal plane, 298 K).", "Measured on KNbO3 (Amm2): refractive index 2.17 (single crystal, along c, n3).", "Measured on KNbO3 (Amm2): refractive index 2.17 (single crystal, at 633 nm, along c)."], "structure": {"cell": {"a": 5.68, "c": 6.985}, "sites": [["K", "3a", 0, 0, 0], ["Nb", "3a", 0, 0, 0.4877], ["O", "9b", 0.1656, 0.8344, 0.3499]], "relaxed_in": "r²SCAN", "starting_structure": "a calculated one from the Materials Project"}, "ground_state": {"method": "r²SCAN", "program": "dft", "energy_above_hull_meV_per_atom": 0, "magnetic_order": "none"}, "notes_on_the_results": {"notes": ["The electrons' response keeps r²SCAN's own gap, which is about 2.7 eV on its k-mesh, though a mesh can miss the band edges. The cell is clamped, as above its acoustic resonances, so the part that a piezoelectric strain adds is left out.", "The product n³r is largest for about the same light and field as r."]}, "run_times": {"this_property": ["r²SCAN DFPT Raman tensors and χ⁽²⁾ with their ground state (5 atoms, 4×4×4 k-mesh, 8×8×8 k-mesh for the density and further k-points of its own for the field's response): 28 s on 16 vCPUs (AMD EPYC).", "r²SCAN DFPT Γ-point phonons, permittivity and Born charges with their ground state (5 atoms, 128 k-points, further k-points of its own for the field's response): 18 s on 4 vCPUs (Intel Xeon).", "Together these used 8.7 vCPU-minutes."]}}